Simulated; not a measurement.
{"series": "Selective deposition: each precursor, with no inhibitor, on two surfaces. The first is bare Mo(110), and the second is amorphous Al₂O₃ with 7.2 F per nm²", "what_changes": "the precursor", "about": "These values are gathered from the members' own records, and the series may have further members that aren't given here. A pair of members is compared in the methods that have both. The methods disagree on it if two put it in opposite orders, each by more than any stated margin, and it's otherwise too close to tell if one is within that margin. Signs are counted likewise. A percentage is null where the mean size is within the margin. Agreement between methods doesn't show that they're right.", "quantities": [{"quantity": "log₁₀ of the precursor's uptake on the first surface over that on the second, at 250 °C", "methods_and_checks": ["Plane-wave PAW DFT, on periodic slabs. Learned potentials quenched any glass and proposed the poses and paths, and r²SCAN+rVV10 refined the lowest, so it gives the structures, bond lengths and charges. The other functionals' energies are single points on those structures, with hybrids only where the slab has a gap. A lower pose or path may exist, and only a few sorts of first reaction were searched. Rates are by transition-state theory, with the precursor at 10 Pa, and some vibrations only estimated. They can't exceed the collisions, so methods that reach that limit agree whatever their barriers. The precursor's uptake is how often an empty site gains it for at least a second. Where the bound molecule stays that long, every collision is assumed to count, less any that a calculated saddle before that state turns back. Otherwise it's the collisions times the chance of its likeliest reaction that leaves its central atom there. It has a range where a product can fall back or carry that atom off, or where the whole molecule, if it ignored its neighbours, would fill most sites but leaves within a second, as the further step that uses that state up takes a second or no time. Where r²SCAN+rVV10 has a by-product leave within that second, its calculated exit is the further step, and gives no range. A method that gives a member such a range has no value for it, so the tallies leave it out, and can overstate the agreement. An H that splits off on a metal is assumed not to return. rev-vdW-DF2 and optB88-vdW are close kin, so their agreement shows little. A star marks what is bound to the surface, and ·H a molecule or ligand that has taken up a hydrogen. This method's transition states missed our check against measurements: r²SCAN+rVV10 put 18 of 19, mostly of small molecules on silicon and metals, lower against the gas than experiments do, and was off by 0.38 eV on average (76% of their mean size, or 3.7 decades in a rate at 250 °C), and rev-vdW-DF2 by 0.30 eV (59%). A second check judged r²SCAN+rVV10's mean errors by pass marks that we fixed beforehand. Its measurements are mostly of small molecules, and its desorptions mostly of weakly bound ones, near 200 K. The 55 free-energy barriers to desorption from metals were 22% off, mostly too high, which passes, but is no better than guessing one value for all (rev-vdW-DF2 was 30% off, mostly too low, and misses). Without Au and Ag r²SCAN+rVV10's error is 32%, which would miss. The 31 on bare oxides and graphite were 18% off, which passes (rev-vdW-DF2 was 29% off, and misses). The 20 prefactors of desorption were 1.5 decades off, mostly too high, which only just passes, but is no better than guessing one value for all. The 16 free-energy barriers to a first reaction on metals were 26% off, mostly too low, which misses (rev-vdW-DF2 was 26% off, mostly too low, and misses). The 14 free-energy barriers to a layer's decomposition on metals were 51% off, mostly too high, which misses, and is no better than guessing one value for all (rev-vdW-DF2 was 50% off, and misses). The worst was four times too high, in a perfect layer that left its fragments no free site, and 3 more layers gave no value. The 10 chances that a precursor reacts at a collision were 4.2 decades off, too high in 8, which misses, and is no better than guessing one value for all (rev-vdW-DF2 was 4.0 decades off, too high in 8, and misses). About half of those references are our estimates from the dose that saturates a face, whereas the calculation is for its best site. The 12 chances that H₂ or CH₄ reacts at a collision with a metal were 1.6 decades off, too high in 12, which passes (rev-vdW-DF2 was 1.0 decades off, too high in 10, and passes). The 43 full layers' densities were 27% off, which misses. On metals the outcome was right for 42 of 43 molecules that react on heating, and 18 of 27 that leave whole, which misses. Another 5 of its slowest cases hadn't ended. No rate was checked for a precursor of Mo, Ru or Hf, on a native oxide, or for any precursor on a layer. Such calculations failed our test of whether they predict a measured selectivity. A kinetic rule, which we fixed beforehand, turned their energies into a call of growth on one surface, on the other, or with no selectivity. It was right for 22 of 50 published cases (44%), where always saying “no selectivity” is right for 25. Of the 25 selective cases it got 6 and had 3 backwards, and it called 9 of the other 25 selective. Where all the functionals agreed it was right for 19 of 38. On 24 further cases it got 11, as does that same guess. This tests the slabs, the energies and that rule together, and says nothing of any one energy's accuracy. The simpler comparisons of rates that are given here weren't tested themselves, and neither they nor the methods' agreement should be read as a forecast of whether or where a film grows. Each surface is one small, ideal patch, which is taken to stay as it is. A rate is that of the most reactive site that was found, however scarce, so a face with few such sites can seem as reactive as one with many. Steps, grain boundaries, dirt, later reactions, the precursor's decomposition in the gas and the growth of nuclei are left out, so a ratio of first steps' rates isn't a film's selectivity."], "members": [{"member": "MoCl₅ [molybdenum pentachloride]", "note": "By r²SCAN+rVV10, on Mo(110) the precursor binds by 6.8 eV and stays, and is assumed to be taken up at every collision, which is an upper limit, as any barrier on its way in is left out. On fluorinated Al₂O₃ the precursor is taken up by reacting (MoCl₅ → MoCl₄* + Cl*), at very roughly 10^2 s⁻¹, or at about 10^4 s⁻¹ if the whole molecule, which fills most sites but leaves within a second, is used up at once. On fluorinated Al₂O₃ the top is approximate, so the rate is rough. On fluorinated Al₂O₃ the precursor also reacts and leaves again (F* + MoCl₅ → Cl* + MoFCl₄ (one of its paths)), at about 10^1 s⁻¹, which doesn't deposit its central atom but changes the face. Its calculated uptake is left undecided between the two by all 3 methods. It's over 1 s⁻¹ on both by all 3 methods. Its binding on Mo(110) has these doubts. The search for poses also met a reacted state (MoCl₅ → MoCl₃* + Cl* + Cl*) at about -7.7 eV in r²SCAN+rVV10, below the bound molecule and every product on the surface that is given. No path to it is given, so the molecule may be held more firmly than these values and rates suggest. Its binding on fluorinated Al₂O₃ has these doubts. The face has rearranged under the bound molecule, in that 2 of its Al–O and 1 of its Al–F bonds parted. The binding includes that, and no barrier to it was searched for. The bound molecule has a bond far longer than in the gas (Mo–Cl, by 25%), so it's only loosely called whole. Its reaction on fluorinated Al₂O₃ has these doubts. Its top is the highest structure on the lowest way through all that DFT's search calculated, and may be no true saddle."}, {"member": "MoF₆ [molybdenum hexafluoride]", "note": "By r²SCAN+rVV10, on Mo(110) the precursor binds by 3.4 eV and stays, and is assumed to be taken up at every collision, which is an upper limit, as any barrier on its way in is left out. On fluorinated Al₂O₃ the precursor binds by 2.2 eV and stays, and is assumed to be taken up at every collision, which is an upper limit, as any barrier on its way in is left out. On fluorinated Al₂O₃ the face has to rearrange to reach its bound state. Its calculated uptake is within tenfold on the two by r²SCAN+rVV10 and optB88-vdW, but left undecided between the two by rev-vdW-DF2. It's over 1 s⁻¹ on both by all 3 methods. Its binding on fluorinated Al₂O₃ has these doubts. The face has rearranged under the bound molecule, in that 1 of its Al–O and 1 of its Al–F bonds parted. The binding includes that, and no barrier to it was searched for. The search for poses also met a reacted state (MoF₆ → MoF₆(O)*, with what it took from the face in brackets) at about -2.6 eV in r²SCAN+rVV10, below the bound molecule and every product on the surface that is given. No path to it is given, so the molecule may be held more firmly than these values and rates suggest. D3's coefficients for Mo switch near these structures, by a step of about 0.08 eV for each such atom, so HSE06-D3(BJ)'s values are less sure.", "r²SCAN+rVV10": 0.0, "optB88-vdW": 0.0}, {"member": "MoOCl₄ [tetrachlorooxomolybdenum]", "note": "By r²SCAN+rVV10, on Mo(110) the precursor is taken up by reacting (MoOCl₄ → MoOCl₃* + Cl*), at about 10^4 s⁻¹. On Mo(110) DFT didn't search for a barrier on the way to that path's start, so the rate may be too high. On fluorinated Al₂O₃ the precursor is taken up by reacting (MoOCl₄ → MoOCl₃* + Cl*), at about 10^-3 s⁻¹, or at about 10^4 s⁻¹ if that product, which can fall back, is used up at once. On fluorinated Al₂O₃ the precursor also reacts and leaves again (F* + MoOCl₄ → Cl* + MoOFCl₃), at about 10^0 s⁻¹, which doesn't deposit its central atom but changes the face. Its calculated uptake is left undecided between the two by r²SCAN+rVV10 and optB88-vdW, but at least tenfold faster on Mo(110) by rev-vdW-DF2. Its binding on Mo(110) has these doubts. No bound state of the whole molecule was found. The search for poses also met a reacted state (MoOCl₄ → MoOCl* + Cl* + Cl* + Cl*) at about -8.4 eV in r²SCAN+rVV10, below the bound molecule and every product on the surface that is given. No path to it is given, so the molecule may be held more firmly than these values and rates suggest. Its reaction on Mo(110) has these doubts. Its binding on fluorinated Al₂O₃ has these doubts. The face has rearranged under the bound molecule, in that 1 of its Al–F bonds parted. The binding includes that, and no barrier to it was searched for. D3's coefficients for Mo switch near these structures, by a step of about 0.08 eV for each such atom, so HSE06-D3(BJ)'s values are less sure."}]}, {"quantity": "the precursor's binding energy on the first clean surface less that on the second, in eV, which is negative where the first binds it more strongly"}]}